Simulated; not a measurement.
{"series": "Metals through monolayer GaSe with one Se vacancy in the upper face", "what_changes": "the metal", "about": "These values are gathered from the members' own records, and the series may have further members that aren't given here. A pair of members is compared in the methods that have both. The methods disagree on it if two put it in opposite orders, each by more than any stated margin, and it's otherwise too close to tell if one is within that margin. Signs are counted likewise. A percentage is null where the mean size is within the margin. Agreement between methods doesn't show that they're right.", "quantities": [{"quantity": "the barrier for one neutral atom to pass through, from where it lands on the upper face (0 where it falls into the opening; a low one can hide a deep trap, as it leaves out the energy to get away), in eV", "methods_and_checks": ["Plane-wave PAW DFT in our DFT code, on a neutral, free-standing sheet. r²SCAN+rVV10 (in TaS₂ and NbS₂, rev-vdW-DF2) relaxed the minima and paths, which the learned potential PET-MAD-S 1.6 proposed, and the other functionals are single points at its structures. The barriers are unchecked, as we found no measured one for a metal's passage through a known opening. Against related measurements, mostly on supported sheets or bulk crystals, r²SCAN+rVV10 missed two of our marks. Taking a top under the free atom's energy plus 0.3 eV as passable, it gave 4 of 5 reported outcomes (3 of them inferred with DFT's help), but not the only one that was blocked, Au at bilayer silica. For K on graphene it gave a binding 46% (0.46 eV) stronger, and a height just over 7% lower, than those on graphite, against marks of 25% and 7%. It met our marks on 6 bond lengths in graphene's holes (1.2% off on average; 4 are EXAFS fits of N-doped carbon powders) and on adatoms' sites and magnetism (5 of 6 right, but not Co's site). The search can miss a lower path or minimum. A second one, with other random starts and twice the effort, moved 5 of 58 random cases' barriers by over 0.1 eV: one down by 0.4 eV (53%), and four up by 8 to 14%. Another learned potential led DFT to a barrier over 0.1 eV lower in 2 of 27 (by 4 to 5%), and to such a deeper minimum in 1 of 28 (by 7% of its binding). Cells about twice as large moved 10 barriers by 0.05 eV on average (1.5% of their mean, but 45% of the smallest), and their binding energies by up to 7%, though the cases that depend most on the k-mesh weren't among them. In 4 cases VASP, on the same structures, differed by up to 0.02 eV in the barrier (at most 8%) and up to 0.13 eV in the binding energy (29% of that one)."], "members": [{"member": "Li", "r²SCAN+rVV10": 1.08, "HSE06+rVV10": 1.07, "rev-vdW-DF2": 0.93, "RPBE": 0.93}, {"member": "Na", "r²SCAN+rVV10": 2.95, "HSE06+rVV10": 2.99, "rev-vdW-DF2": 2.76, "RPBE": 2.94}, {"member": "Mg", "note": "A trap lies on the path, out of which the atom has to climb about 1.9 eV in r²SCAN+rVV10, more than the barrier from above. On the way from below the atom meets a trap, out of which it has to climb about 2.0 eV in r²SCAN+rVV10, more than the barrier from that side. The finer k-mesh moved r²SCAN+rVV10's binding energy from 0.73 to 0.95 eV, so it probably depends on the cell's size too.", "r²SCAN+rVV10": 0.71, "HSE06+rVV10": 0.72, "rev-vdW-DF2": 0.62, "RPBE": 0.57}, {"member": "Al", "note": "A trap lies on the path, out of which the atom has to climb about 2.6 eV in r²SCAN+rVV10, more than the barrier from above. On the way from below the atom meets a trap, out of which it has to climb about 2.0 eV in r²SCAN+rVV10, more than the barrier from that side. The finer k-mesh moved r²SCAN+rVV10's barrier from 1.50 to 1.78 eV, so it probably depends on the cell's size too.", "r²SCAN+rVV10": 1.78, "HSE06+rVV10": 1.81, "rev-vdW-DF2": 1.26, "RPBE": 1.19}, {"member": "K", "note": "The finer k-mesh moved r²SCAN+rVV10's barrier from 3.33 to 3.72 eV, so it probably depends on the cell's size too.", "r²SCAN+rVV10": 3.72, "HSE06+rVV10": 3.52, "rev-vdW-DF2": 3.12, "RPBE": 3.15}, {"member": "Ca", "note": "On the way from below the atom meets a trap, out of which it has to climb about 1.7 eV in r²SCAN+rVV10, more than the barrier from that side.", "r²SCAN+rVV10": 1.33, "HSE06+rVV10": 1.19, "rev-vdW-DF2": 0.82, "RPBE": 1.07}, {"member": "Sc", "note": "A trap lies on the path, out of which the atom has to climb about 2.1 eV in r²SCAN+rVV10, more than the barrier from above. On the way from below the atom meets a trap, out of which it has to climb about 2.1 eV in r²SCAN+rVV10, more than the barrier from that side. In r²SCAN+rVV10 the opening holds the atom 1.5 eV more tightly than the perfect sheet does, so getting away costs more than passing. The finer k-mesh moved r²SCAN+rVV10's barrier from 0.71 to 0.94 eV, so it probably depends on the cell's size too.", "r²SCAN+rVV10": 0.94, "HSE06+rVV10": 0.86, "rev-vdW-DF2": 0.91, "RPBE": 1.16}, {"member": "Ti", "note": "A trap lies on the path, out of which the atom has to climb about 2.3 eV in r²SCAN+rVV10, more than the barrier from above. On the way from below the atom meets a trap, out of which it has to climb about 2.1 eV in r²SCAN+rVV10, more than the barrier from that side. In r²SCAN+rVV10 the opening holds the atom 3.4 eV more tightly than the perfect sheet does, so getting away costs more than passing. The finer k-mesh moved r²SCAN+rVV10's barrier from 1.05 to 1.26 eV, so it probably depends on the cell's size too.", "r²SCAN+rVV10": 1.26, "HSE06+rVV10": 1.29, "rev-vdW-DF2": 0.69, "RPBE": 0.72}, {"member": "V", "note": "A trap lies on the path, out of which the atom has to climb about 1.9 eV in r²SCAN+rVV10, more than the barrier from above. On the way from below the atom meets a trap, out of which it has to climb about 2.5 eV in r²SCAN+rVV10, more than the barrier from that side. In r²SCAN+rVV10 the cell's moment is 3 μB at the upper landing and 1 at the top, so the barrier assumes that the spin changes freely on the way. In r²SCAN+rVV10 the opening holds the atom 3.3 eV more tightly than the perfect sheet does, so getting away costs more than passing.", "HSE06+rVV10": 1.96, "rev-vdW-DF2": 1.03, "RPBE": 1.16}, {"member": "Cr", "note": "A trap lies on the path, out of which the atom has to climb about 2.1 eV in r²SCAN+rVV10, more than the barrier from above. On the way from below the atom meets a trap, out of which it has to climb about 1.5 eV in r²SCAN+rVV10, more than the barrier from that side. The highest hop stays outside the sheet, on one face, so the crossing itself is easier than the barrier. In r²SCAN+rVV10 the opening holds the atom 2.2 eV more tightly than the perfect sheet does, so getting away costs more than passing.", "r²SCAN+rVV10": 1.37, "HSE06+rVV10": 1.25, "rev-vdW-DF2": 1.18, "RPBE": 1.2}, {"member": "Fe", "note": "A trap lies on the path, out of which the atom has to climb about 2.6 eV in r²SCAN+rVV10, more than the barrier from above. On the way from below the atom meets a trap, out of which it has to climb about 1.9 eV in r²SCAN+rVV10, more than the barrier from that side.", "r²SCAN+rVV10": 1.31, "HSE06+rVV10": 1.3, "rev-vdW-DF2": 0.98, "RPBE": 1.06}, {"member": "Co", "note": "A trap lies on the path, out of which the atom has to climb about 2.7 eV in r²SCAN+rVV10, more than the barrier from above. On the way from below the atom meets a trap, out of which it has to climb about 1.9 eV in r²SCAN+rVV10, more than the barrier from that side.", "r²SCAN+rVV10": 1.26, "HSE06+rVV10": 1.22, "rev-vdW-DF2": 0.98, "RPBE": 1.03}, {"member": "Ni", "note": "A trap lies on the path, out of which the atom has to climb about 2.5 eV in r²SCAN+rVV10, more than the barrier from above. On the way from below the atom meets a trap, out of which it has to climb about 1.9 eV in r²SCAN+rVV10, more than the barrier from that side.", "r²SCAN+rVV10": 1.45, "HSE06+rVV10": 1.36, "rev-vdW-DF2": 1.26, "RPBE": 1.3}, {"member": "Cu", "note": "A trap lies on the path, out of which the atom has to climb about 1.6 eV in r²SCAN+rVV10, more than the barrier from above. On the way from below the atom meets a trap, out of which it has to climb about 1.4 eV in r²SCAN+rVV10, more than the barrier from that side. In r²SCAN+rVV10 the opening holds the atom 2.3 eV more tightly than the perfect sheet does, so getting away costs more than passing.", "r²SCAN+rVV10": 1.34, "HSE06+rVV10": 1.19, "rev-vdW-DF2": 1.14, "RPBE": 1.1}, {"member": "Zn", "note": "A trap lies on the path, out of which the atom has to climb about 2.2 eV in r²SCAN+rVV10, more than the barrier from above. On the way from below the atom meets a trap, out of which it has to climb about 1.4 eV in r²SCAN+rVV10, more than the barrier from that side. The finer k-mesh moved r²SCAN+rVV10's binding energy from 0.73 to 0.96 eV, so it probably depends on the cell's size too.", "r²SCAN+rVV10": 1.16, "HSE06+rVV10": 1.28, "rev-vdW-DF2": 1.16, "RPBE": 1.33}, {"member": "Ga", "note": "A trap lies on the path, out of which the atom has to climb about 2.6 eV in r²SCAN+rVV10, more than the barrier from above. The finer k-mesh moved r²SCAN+rVV10's binding energy from 2.32 to 2.67 eV, so it probably depends on the cell's size too. The finer k-mesh moved r²SCAN+rVV10's barrier from 2.15 to 2.40 eV, so it probably depends on the cell's size too.", "r²SCAN+rVV10": 2.4, "HSE06+rVV10": 2.4, "rev-vdW-DF2": 2.17, "RPBE": 2.24}, {"member": "Sr", "note": "On the way from below the atom meets a trap, out of which it has to climb about 1.4 eV in r²SCAN+rVV10, more than the barrier from that side.", "r²SCAN+rVV10": 1.65, "HSE06+rVV10": 1.53, "rev-vdW-DF2": 1.1, "RPBE": 1.25}, {"member": "Zr", "note": "A trap lies on the path, out of which the atom has to climb about 3.9 eV in r²SCAN+rVV10, more than the barrier from above. On the way from below the atom meets a trap, out of which it has to climb about 2.4 eV in r²SCAN+rVV10, more than the barrier from that side. In r²SCAN+rVV10 the cell's moment is 0 μB at the upper landing and 2 at the top, so the barrier assumes that the spin changes freely on the way.", "r²SCAN+rVV10": 2.17, "HSE06+rVV10": 2.18, "rev-vdW-DF2": 2.13, "RPBE": 2.09}, {"member": "Nb", "note": "A trap lies on the path, out of which the atom has to climb about 3.4 eV in r²SCAN+rVV10, more than the barrier from above. On the way from below the atom meets a trap, out of which it has to climb about 2.8 eV in r²SCAN+rVV10, more than the barrier from that side. A negative barrier means that those single points put the top's structure under the landing's, so that they show no barrier at that structure. In r²SCAN+rVV10 the cell's moment is 1 μB at the upper landing and 5 at the top, so the barrier assumes that the spin changes freely on the way. In r²SCAN+rVV10 the opening holds the atom 4.5 eV more tightly than the perfect sheet does, so getting away costs more than passing.", "r²SCAN+rVV10": 2.23, "HSE06+rVV10": 2.19, "rev-vdW-DF2": 2.2, "RPBE": 2.07}, {"member": "Mo", "note": "A trap lies on the path, out of which the atom has to climb about 4.2 eV in r²SCAN+rVV10, more than the barrier from above. On the way from below the atom meets a trap, out of which it has to climb about 3.1 eV in r²SCAN+rVV10, more than the barrier from that side. A negative barrier means that those single points put the top's structure under the landing's, so that they show no barrier at that structure. In r²SCAN+rVV10 the opening holds the atom 4.3 eV more tightly than the perfect sheet does, so getting away costs more than passing. The top is a crossing of two electronic states, and not a smooth saddle. Other functionals would put that crossing elsewhere, so their single points there are probably too low.", "r²SCAN+rVV10": 1.98, "HSE06+rVV10": 1.9, "rev-vdW-DF2": 1.56, "RPBE": 1.57}, {"member": "Ru", "note": "A trap lies on the path, out of which the atom has to climb about 5.4 eV in r²SCAN+rVV10, more than the barrier from above. On the way from below the atom meets a trap, out of which it has to climb about 2.3 eV in r²SCAN+rVV10, more than the barrier from that side. The highest hop stays outside the sheet, on one face, so the crossing itself is easier than the barrier. In r²SCAN+rVV10 the cell's moment is 2 μB at the upper landing and 4 at the top, so the barrier assumes that the spin changes freely on the way. In r²SCAN+rVV10 the opening holds the atom 5.7 eV more tightly than the perfect sheet does, so getting away costs more than passing.", "HSE06+rVV10": 2.78, "rev-vdW-DF2": 2.74, "RPBE": 2.67}, {"member": "Rh", "note": "On the way from below the atom meets a trap, out of which it has to climb about 0.5 eV in r²SCAN+rVV10, more than the barrier from that side. In r²SCAN+rVV10 the opening holds the atom 4.0 eV more tightly than the perfect sheet does, so getting away costs more than passing.", "r²SCAN+rVV10": 2.41, "HSE06+rVV10": 2.08, "rev-vdW-DF2": 2.1, "RPBE": 1.99}, {"member": "Ag", "note": "On the way from below the atom meets a trap, out of which it has to climb about 1.2 eV in r²SCAN+rVV10, more than the barrier from that side.", "r²SCAN+rVV10": 1.94, "HSE06+rVV10": 1.77, "rev-vdW-DF2": 1.59, "RPBE": 1.63}, {"member": "Cd", "r²SCAN+rVV10": 1.58, "HSE06+rVV10": 1.64, "rev-vdW-DF2": 1.54, "RPBE": 1.65}, {"member": "In", "r²SCAN+rVV10": 1.8, "HSE06+rVV10": 1.77, "rev-vdW-DF2": 2.18, "RPBE": 2.51}, {"member": "Sn", "note": "A trap lies on the path, out of which the atom has to climb about 2.4 eV in r²SCAN+rVV10, more than the barrier from above. On the way from below the atom meets a trap, out of which it has to climb about 1.8 eV in r²SCAN+rVV10, more than the barrier from that side. In r²SCAN+rVV10 the cell's moment is 2 μB at the upper landing and 0 at the top, so the barrier assumes that the spin changes freely on the way. The finer k-mesh moved r²SCAN+rVV10's binding energy from 2.87 to 3.21 eV, so it probably depends on the cell's size too. The finer k-mesh moved r²SCAN+rVV10's barrier from 2.15 to 2.42 eV, so it probably depends on the cell's size too.", "r²SCAN+rVV10": 2.42, "HSE06+rVV10": 2.14, "rev-vdW-DF2": 1.97, "RPBE": 2.17}, {"member": "Sb", "note": "The finer k-mesh moved r²SCAN+rVV10's binding energy from 2.95 to 3.44 eV, so it probably depends on the cell's size too. The finer k-mesh moved r²SCAN+rVV10's barrier from 3.50 to 3.95 eV, so it probably depends on the cell's size too.", "r²SCAN+rVV10": 3.95, "HSE06+rVV10": 3.93, "rev-vdW-DF2": 3.25, "RPBE": 2.97}, {"member": "Cs", "note": "The finer k-mesh moved r²SCAN+rVV10's barrier from 4.68 to 5.20 eV, so it probably depends on the cell's size too.", "r²SCAN+rVV10": 5.2, "HSE06+rVV10": 4.88, "rev-vdW-DF2": 4.49, "RPBE": 4.65}, {"member": "Hf", "note": "A trap lies on the path, out of which the atom has to climb about 3.0 eV in r²SCAN+rVV10, more than the barrier from above. On the way from below the atom meets a trap, out of which it has to climb about 1.5 eV in r²SCAN+rVV10, more than the barrier from that side. The highest hop stays outside the sheet, on one face, so the crossing itself is easier than the barrier. In r²SCAN+rVV10 the cell's moment is 0 μB at the upper landing and 2 at the top, so the barrier assumes that the spin changes freely on the way. In r²SCAN+rVV10 the opening holds the atom 3.9 eV more tightly than the perfect sheet does, so getting away costs more than passing.", "r²SCAN+rVV10": 2.27, "HSE06+rVV10": 2.34, "rev-vdW-DF2": 2.15, "RPBE": 2.16}, {"member": "Ta", "note": "A trap lies on the path, out of which the atom has to climb about 1.9 eV in r²SCAN+rVV10, more than the barrier from above. On the way from below the atom meets a trap, out of which it has to climb about 2.2 eV in r²SCAN+rVV10, more than the barrier from that side. In r²SCAN+rVV10 the opening holds the atom 5.4 eV more tightly than the perfect sheet does, so getting away costs more than passing. At the landing from below the guest has pulled one of the sheet's atoms from its place, so the opening has changed.", "r²SCAN+rVV10": 0.52, "HSE06+rVV10": 0.63, "rev-vdW-DF2": 0.25, "RPBE": 0.21}, {"member": "W", "note": "A trap lies on the path, out of which the atom has to climb about 5.2 eV in r²SCAN+rVV10, more than the barrier from above. In r²SCAN+rVV10 the cell's moment is 2 μB at the upper landing and 4 at the top, so the barrier assumes that the spin changes freely on the way. In r²SCAN+rVV10 the opening holds the atom 5.5 eV more tightly than the perfect sheet does, so getting away costs more than passing.", "r²SCAN+rVV10": 2.57, "RPBE": 2.4}, {"member": "Ir", "note": "A trap lies on the path, out of which the atom has to climb about 6.1 eV in r²SCAN+rVV10, more than the barrier from above. On the way from below the atom meets a trap, out of which it has to climb about 1.5 eV in r²SCAN+rVV10, more than the barrier from that side. In r²SCAN+rVV10 the cell's moment is 1 μB at the upper landing and 3 at the top, so the barrier assumes that the spin changes freely on the way. In r²SCAN+rVV10 the opening holds the atom 6.3 eV more tightly than the perfect sheet does, so getting away costs more than passing.", "r²SCAN+rVV10": 4.45, "HSE06+rVV10": 4.09, "rev-vdW-DF2": 3.99, "RPBE": 3.8}, {"member": "Pt", "note": "A trap lies on the path, out of which the atom has to climb about 3.7 eV in r²SCAN+rVV10, more than the barrier from above. On the way from below the atom meets a trap, out of which it has to climb about 1.9 eV in r²SCAN+rVV10, more than the barrier from that side. The path crosses the sheet about 3.7 Å from the defect's middle, and so beside the opening.", "r²SCAN+rVV10": 3.29, "HSE06+rVV10": 3.06, "rev-vdW-DF2": 2.83, "RPBE": 2.87}, {"member": "Au", "note": "The highest hop stays outside the sheet, on one face, so the crossing itself is easier than the barrier.", "r²SCAN+rVV10": 3.01, "HSE06+rVV10": 2.76, "RPBE": 2.35}, {"member": "Pb", "note": "On the way from below the atom meets a trap, out of which it has to climb about 2.1 eV in r²SCAN+rVV10, more than the barrier from that side. In r²SCAN+rVV10 the cell's moment is 2 μB at the upper landing and 0 at the top, so the barrier assumes that the spin changes freely on the way. The finer k-mesh moved r²SCAN+rVV10's binding energy from 2.43 to 2.70 eV, so it probably depends on the cell's size too.", "r²SCAN+rVV10": 2.75, "HSE06+rVV10": 2.55, "rev-vdW-DF2": 1.99, "RPBE": 2.22}, {"member": "Bi", "note": "The finer k-mesh moved r²SCAN+rVV10's binding energy from 2.48 to 2.86 eV, so it probably depends on the cell's size too. The finer k-mesh moved r²SCAN+rVV10's barrier from 3.63 to 3.93 eV, so it probably depends on the cell's size too.", "r²SCAN+rVV10": 3.93, "HSE06+rVV10": 3.77, "rev-vdW-DF2": 2.94, "RPBE": 2.98}]}, {"quantity": "the atom's binding energy in the deepest minimum that was found at the opening with the sheet's atoms in their places, from the free atom (positive where it binds), in eV", "methods_and_checks": ["Plane-wave PAW DFT in our DFT code, on a neutral, free-standing sheet. r²SCAN+rVV10 (in TaS₂ and NbS₂, rev-vdW-DF2) relaxed the minima and paths, which the learned potential PET-MAD-S 1.6 proposed, and the other functionals are single points at its structures. The barriers are unchecked, as we found no measured one for a metal's passage through a known opening. Against related measurements, mostly on supported sheets or bulk crystals, r²SCAN+rVV10 missed two of our marks. Taking a top under the free atom's energy plus 0.3 eV as passable, it gave 4 of 5 reported outcomes (3 of them inferred with DFT's help), but not the only one that was blocked, Au at bilayer silica. For K on graphene it gave a binding 46% (0.46 eV) stronger, and a height just over 7% lower, than those on graphite, against marks of 25% and 7%. It met our marks on 6 bond lengths in graphene's holes (1.2% off on average; 4 are EXAFS fits of N-doped carbon powders) and on adatoms' sites and magnetism (5 of 6 right, but not Co's site). The search can miss a lower path or minimum. A second one, with other random starts and twice the effort, moved 5 of 58 random cases' barriers by over 0.1 eV: one down by 0.4 eV (53%), and four up by 8 to 14%. Another learned potential led DFT to a barrier over 0.1 eV lower in 2 of 27 (by 4 to 5%), and to such a deeper minimum in 1 of 28 (by 7% of its binding). Cells about twice as large moved 10 barriers by 0.05 eV on average (1.5% of their mean, but 45% of the smallest), and their binding energies by up to 7%, though the cases that depend most on the k-mesh weren't among them. In 4 cases VASP, on the same structures, differed by up to 0.02 eV in the barrier (at most 8%) and up to 0.13 eV in the binding energy (29% of that one)."], "members": [{"member": "Li", "note": "In r²SCAN+rVV10 a minimum away from the opening lies 0.07 eV deeper.", "r²SCAN+rVV10": 2.21, "HSE06+rVV10": 2.14, "rev-vdW-DF2": 2.09, "RPBE": 1.82}, {"member": "Na", "r²SCAN+rVV10": 1.87, "HSE06+rVV10": 1.76, "rev-vdW-DF2": 1.62, "RPBE": 1.36}, {"member": "Mg", "note": "In r²SCAN+rVV10 a minimum with an atom of the sheet out of its place lies 1.32 eV deeper. The finer k-mesh moved r²SCAN+rVV10's binding energy from 0.73 to 0.95 eV, so it probably depends on the cell's size too.", "r²SCAN+rVV10": 0.95, "HSE06+rVV10": 0.86, "rev-vdW-DF2": 0.56, "RPBE": 0.18}, {"member": "Al", "note": "In r²SCAN+rVV10 a minimum with an atom of the sheet out of its place lies 0.8 eV deeper. The finer k-mesh moved r²SCAN+rVV10's barrier from 1.50 to 1.78 eV, so it probably depends on the cell's size too.", "r²SCAN+rVV10": 2.9, "HSE06+rVV10": 2.9, "rev-vdW-DF2": 2.32, "RPBE": 1.82}, {"member": "K", "note": "The finer k-mesh moved r²SCAN+rVV10's barrier from 3.33 to 3.72 eV, so it probably depends on the cell's size too.", "r²SCAN+rVV10": 2.3, "HSE06+rVV10": 2.18, "rev-vdW-DF2": 1.98, "RPBE": 1.66}, {"member": "Ca", "note": "In r²SCAN+rVV10 a minimum with an atom of the sheet out of its place lies 0.39 eV deeper.", "r²SCAN+rVV10": 3.12, "HSE06+rVV10": 2.79, "rev-vdW-DF2": 2.55, "RPBE": 2.11}, {"member": "Sc", "note": "In r²SCAN+rVV10 a minimum with an atom of the sheet out of its place lies 1.41 eV deeper. The finer k-mesh moved r²SCAN+rVV10's barrier from 0.71 to 0.94 eV, so it probably depends on the cell's size too.", "r²SCAN+rVV10": 3.96, "HSE06+rVV10": 3.62, "rev-vdW-DF2": 3.71, "RPBE": 3.13}, {"member": "Ti", "note": "In r²SCAN+rVV10 a minimum with an atom of the sheet out of its place lies 0.39 eV deeper. The finer k-mesh moved r²SCAN+rVV10's barrier from 1.05 to 1.26 eV, so it probably depends on the cell's size too.", "r²SCAN+rVV10": 4.58, "HSE06+rVV10": 4.29, "rev-vdW-DF2": 5.03, "RPBE": 4.36}, {"member": "V", "r²SCAN+rVV10": 4.34, "HSE06+rVV10": 3.82, "rev-vdW-DF2": 4.71, "RPBE": 4.03}, {"member": "Cr", "r²SCAN+rVV10": 3.12, "HSE06+rVV10": 2.53, "rev-vdW-DF2": 3.55, "RPBE": 2.87}, {"member": "Fe", "r²SCAN+rVV10": 4.53, "HSE06+rVV10": 3.48, "rev-vdW-DF2": 4.58, "RPBE": 3.86}, {"member": "Co", "rev-vdW-DF2": 5.21, "RPBE": 4.38}, {"member": "Ni", "r²SCAN+rVV10": 5.43, "HSE06+rVV10": 4.51, "rev-vdW-DF2": 5.39, "RPBE": 4.69}, {"member": "Cu", "r²SCAN+rVV10": 3.41, "HSE06+rVV10": 2.8, "rev-vdW-DF2": 2.7, "RPBE": 2.06}, {"member": "Zn", "note": "In r²SCAN+rVV10 a minimum with an atom of the sheet out of its place lies 0.45 eV deeper. The finer k-mesh moved r²SCAN+rVV10's binding energy from 0.73 to 0.96 eV, so it probably depends on the cell's size too.", "r²SCAN+rVV10": 0.96, "HSE06+rVV10": 0.72, "rev-vdW-DF2": 0.11, "RPBE": -0.42}, {"member": "Ga", "note": "The finer k-mesh moved r²SCAN+rVV10's binding energy from 2.32 to 2.67 eV, so it probably depends on the cell's size too. The finer k-mesh moved r²SCAN+rVV10's barrier from 2.15 to 2.40 eV, so it probably depends on the cell's size too.", "r²SCAN+rVV10": 2.67, "HSE06+rVV10": 2.56, "rev-vdW-DF2": 1.94, "RPBE": 1.31}, {"member": "Sr", "r²SCAN+rVV10": 3.2, "HSE06+rVV10": 2.95, "rev-vdW-DF2": 2.55, "RPBE": 2.09}, {"member": "Zr", "note": "In r²SCAN+rVV10 a minimum with an atom of the sheet out of its place lies 1.11 eV deeper.", "r²SCAN+rVV10": 5.42, "HSE06+rVV10": 5.69, "rev-vdW-DF2": 5.77, "RPBE": 4.99}, {"member": "Nb", "r²SCAN+rVV10": 5.77, "HSE06+rVV10": 5.9, "rev-vdW-DF2": 6.13, "RPBE": 5.23}, {"member": "Mo", "note": "The top is a crossing of two electronic states, and not a smooth saddle. Other functionals would put that crossing elsewhere, so their single points there are probably too low.", "r²SCAN+rVV10": 4.95, "HSE06+rVV10": 5.07, "rev-vdW-DF2": 5.43, "RPBE": 4.45}, {"member": "Ru", "r²SCAN+rVV10": 7.06, "HSE06+rVV10": 6.82, "rev-vdW-DF2": 7.22, "RPBE": 6.14}, {"member": "Rh", "r²SCAN+rVV10": 6.71, "HSE06+rVV10": 6.4, "rev-vdW-DF2": 6.68, "RPBE": 5.62}, {"member": "Ag", "r²SCAN+rVV10": 2.4, "HSE06+rVV10": 2.1, "rev-vdW-DF2": 1.9, "RPBE": 1.11}, {"member": "Cd", "note": "In r²SCAN+rVV10 a minimum with an atom of the sheet out of its place lies 0.2 eV deeper.", "r²SCAN+rVV10": 0.32, "HSE06+rVV10": 0.35, "rev-vdW-DF2": 0.25, "RPBE": -0.08}, {"member": "In", "r²SCAN+rVV10": 2.05, "HSE06+rVV10": 2.07, "rev-vdW-DF2": 1.87, "RPBE": 1.31}, {"member": "Sn", "note": "The finer k-mesh moved r²SCAN+rVV10's binding energy from 2.87 to 3.21 eV, so it probably depends on the cell's size too. The finer k-mesh moved r²SCAN+rVV10's barrier from 2.15 to 2.42 eV, so it probably depends on the cell's size too.", "r²SCAN+rVV10": 3.21, "HSE06+rVV10": 3.43, "rev-vdW-DF2": 2.66, "RPBE": 1.78}, {"member": "Sb", "note": "The finer k-mesh moved r²SCAN+rVV10's binding energy from 2.95 to 3.44 eV, so it probably depends on the cell's size too. The finer k-mesh moved r²SCAN+rVV10's barrier from 3.50 to 3.95 eV, so it probably depends on the cell's size too.", "r²SCAN+rVV10": 3.44, "HSE06+rVV10": 3.55, "rev-vdW-DF2": 2.99, "RPBE": 2.06}, {"member": "Cs", "note": "The finer k-mesh moved r²SCAN+rVV10's barrier from 4.68 to 5.20 eV, so it probably depends on the cell's size too.", "r²SCAN+rVV10": 2.62, "HSE06+rVV10": 2.52, "rev-vdW-DF2": 2.28, "RPBE": 1.87}, {"member": "Hf", "HSE06+rVV10": 5.02, "rev-vdW-DF2": 4.83, "RPBE": 3.93}, {"member": "Ta", "note": "At the landing from below the guest has pulled one of the sheet's atoms from its place, so the opening has changed.", "r²SCAN+rVV10": 6.79, "HSE06+rVV10": 6.8, "rev-vdW-DF2": 6.58, "RPBE": 5.83}, {"member": "W", "r²SCAN+rVV10": 6.48, "HSE06+rVV10": 6.62, "rev-vdW-DF2": 6.63, "RPBE": 5.66}, {"member": "Ir", "r²SCAN+rVV10": 7.87, "HSE06+rVV10": 7.77, "rev-vdW-DF2": 7.75, "RPBE": 6.85}, {"member": "Pt", "note": "The path crosses the sheet about 3.7 Å from the defect's middle, and so beside the opening.", "r²SCAN+rVV10": 7.48, "HSE06+rVV10": 7.31, "rev-vdW-DF2": 7.0, "RPBE": 6.13}, {"member": "Au", "r²SCAN+rVV10": 3.72, "HSE06+rVV10": 3.35, "rev-vdW-DF2": 3.08, "RPBE": 2.16}, {"member": "Pb", "note": "The finer k-mesh moved r²SCAN+rVV10's binding energy from 2.43 to 2.70 eV, so it probably depends on the cell's size too.", "r²SCAN+rVV10": 2.7, "HSE06+rVV10": 2.75, "rev-vdW-DF2": 2.45}, {"member": "Bi", "note": "The finer k-mesh moved r²SCAN+rVV10's binding energy from 2.48 to 2.86 eV, so it probably depends on the cell's size too. The finer k-mesh moved r²SCAN+rVV10's barrier from 3.63 to 3.93 eV, so it probably depends on the cell's size too.", "r²SCAN+rVV10": 2.86, "HSE06+rVV10": 3.03, "rev-vdW-DF2": 2.7, "RPBE": 1.81}]}]}